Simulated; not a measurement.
{"property": "migration barrier of a dopant or an impurity", "host": "InGaZnO4", "host_structure": "ordered crystalline", "guest": "Fe", "defect": "interstitial Fe", "charge": 3, "unpaired_electrons": 5, "choice_of_charge": "A rough first look in r²SCAN tried the charges +3, +2, +1 and 0, and set aside 0, for which it had no lowest form that held its carriers. This one was taken as the lowest of the rest over part of the gap. It needn't be the stable one at a given Fermi level.", "definition": "The highest point of the lowest path that was found on which the guest can travel without end in at least one direction, counted from the defect's lowest form (a form is a relaxed local minimum), at a fixed charge and spin. As for diffusion in equilibrium, the path needn't pass through that form, though a guest that starts there has to get out of it first. The guest may take a host atom's site while that atom stays beside it (within 3.3 Å for the lowest form, unless the path has a lower one, and about 4.6 Å on the way, or 0.3 Å more in the larger cell). It leaves out the energy to form the defect, and any trapping at others.", "method": "Plane-wave PAW DFT in our DFT code, on the host's r²SCAN lattice, with the supercell fixed and all atoms free. Forms were relaxed from many starts and joined by climbing-image elastic bands, in r²SCAN at 420 eV, in 84 sites with one mean-value k-point. The search then went on from its low forms and hops in 252 sites with one mean-value k-point. In all it took 143 relaxations and 97 bands in r²SCAN. r²SCAN's barrier is from single points on the deciding structures, at 520 eV with 2×2×2 k-points. HSE06's adds to each of those the change from r²SCAN to HSE06 in the 84-site cell, where both relaxed the forms and the bands. HSE06 had no search of its own. The number of unpaired electrons was held, and a path on which it changes could be lower. A charged cell has a uniform background, and no correction, which would nearly cancel in a barrier. There is no zero-point, thermal, spin–orbit or added dispersion term.", "known_errors": "Against measured barriers of interstitials, r²SCAN missed 13 in covalent semiconductors, mostly silicon, by 0.11 eV on average (at worst 0.75 too low); 5 of H, Li and He in TiO₂, SnO₂ and In₂O₃ by 0.42 eV on average (at worst 1.15 too low); and 10 loosely measured ones, most in nitrides, by 0.43 eV on average (at worst 1.15 too low). HSE06 did about as well. None was of a halogen or in HfO₂, ZrO₂ or Al₂O₃, and a measured barrier can include trapping or be along a harder direction. The search can miss a lower form or path. A second one, with other random starts and twice the effort, moved 3 of 97 barriers by over 0.1 eV. VASP, on the same structures, came within 0.02 eV of 18 r²SCAN barriers of closed-shell defects in hosts with a gap, on average, and 0.11 at worst.", "migration_barrier_eV": {"r2SCAN": 1.21, "HSE06": 1.16}, "r2SCAN_barrier_is_for_travel": "along [0 1 0]", "directions": {"about": "These are r²SCAN's as relaxed, and those by extent count from form A. Directions and planes are in the conventional cell, and stand for their equivalents, which together may span more dimensions than one path does. All but the lowest had a lighter search, and so are upper bounds.", "r2SCAN_barriers_by_extent_of_travel_eV": {"along [0 1 0]": 1.21, "within the (0 0 1) plane": 1.75}, "if_it_never_rests_on_a_host_site": {"r2SCAN_barrier_eV": 0.82, "from_a_form_whose_r2SCAN_energy_is_eV": 0.39, "which_is": "Fe between the sites. Nearest to the guest are 4 O at 1.85 to 1.87 Å."}}, "path": {"about": "Structures and energies here are r²SCAN's as relaxed, before the final single points, and energies count from form A. A letter stands for all of a form's copies by symmetry, and a hop may be taken either way. Up to five of the lowest forms are listed, with those on the path. Other atoms than those named may lie well off their sites.", "forms": {"A": {"r2SCAN_energy_eV": 0.0, "is": "Fe on a site of Zn, with a displaced Zn atom 2.7 Å from it. Nearest to the guest are 5 O at 1.85 to 2.13 Å."}, "B": {"r2SCAN_energy_eV": 0.39, "is": "Fe between the sites. Nearest to the guest are 4 O at 1.85 to 1.87 Å."}, "C": {"r2SCAN_energy_eV": 0.41, "is": "Fe on a site of Ga, with a displaced Ga atom 2.8 Å from it. Nearest to the guest are 5 O at 1.87 to 2.16 Å."}, "D": {"r2SCAN_energy_eV": 0.48, "is": "Fe on a site of Zn, with a displaced Zn atom 2.6 Å from it. Nearest to the guest are 5 O at 1.83 to 2.12 Å."}, "E": {"r2SCAN_energy_eV": 0.65, "is": "Fe between the sites. Nearest to the guest are 5 O at 1.84 to 2.13 Å."}}, "hops": [{"hop": 1, "between": ["E", "B"], "largest_moves": "Fe by 1.8 Å", "r2SCAN_energies_along_it_eV": [0.65, 0.71, 0.85, 1.21, 0.77, 0.46, 0.39], "is_the_highest": true}], "a_sequence_of_hops_that_repeats": [1, 1], "at_the_highest_saddle": "Nearest to the guest are 3 O at 1.82 to 1.89 Å.", "r2SCAN_top_of_the_lowest_path_found_that_passes_through_A_as_relaxed_eV": 2.01}, "r2SCAN_as_relaxed_by_sites_in_the_supercell_eV": {"84": 1.15, "252": 1.21, "84, for the larger cell's form and saddle": 1.15}, "structures": {"about": "The cells are the host's r²SCAN ones. The atoms are those within 4.5 Å of the guest, in Å from it, as r²SCAN relaxed them. The saddle needn't lie beside the lowest form.", "space_group": "P2/m (10)", "conventional_cell_ang": [[5.758, 0.0, 0.0], [0.0, 3.296, 0.0], [-2.003, 0.0, 8.598]], "supercell_ang": [[7.76, 9.887, -8.598], [7.76, -9.887, -8.598], [-9.513, 9.887, -8.598]], "lowest_form": ["Fe 0.00 0.00 0.00", "O 1.03 1.54 -0.12", "O -1.90 -0.07 -0.12", "O 1.06 -1.67 -0.18", "O 0.01 -0.13 2.01", "O 0.15 -0.08 -2.12", "Zn 1.03 -1.79 1.76", "Ga 1.04 1.58 -2.53", "Zn -1.89 -0.08 -2.53", "Ga 1.04 -1.74 -2.52", "Zn 0.01 3.26 0.14", "Ga -2.88 1.60 0.05", "Ga 2.92 1.57 0.06", "Ga -2.88 -1.75 0.04", "Ga 3.04 -1.73 -0.10", "Zn -0.05 -3.52 0.00", "In 0.97 1.57 3.10", "In -1.94 -0.09 3.10", "O -1.94 3.22 -0.15", "O -2.85 1.56 1.98", "O -0.02 3.20 2.12", "O 2.89 1.53 2.00", "O 2.83 1.56 -2.06", "O 0.14 3.17 -2.17", "O 3.85 -0.06 -0.18", "O -2.87 1.55 -2.07", "O -2.84 -1.73 1.97", "O -2.86 -1.71 -2.06", "O 2.94 -1.74 1.92", "O -1.97 -3.40 -0.14", "O 2.86 -1.73 -2.09", "O 0.01 -3.37 2.08", "O 0.15 -3.36 -2.16", "Zn -1.85 3.21 -2.49"], "highest_saddle": ["Fe 0.00 0.00 0.00", "O 1.53 -0.94 -0.30", "O -1.64 0.82 -0.20", "O 0.27 0.67 1.74", "O -0.44 -0.72 -2.32", "O -1.29 -2.20 -0.22", "O 1.30 2.18 -0.52", "Zn 1.57 -1.00 1.86", "In 0.66 1.08 -2.34", "Ga -1.66 0.85 1.92", "In 0.53 -2.54 -1.49", "In -2.48 -0.83 -1.50", "Zn 1.38 2.41 1.54", "O -2.44 -0.84 1.96", "O 0.40 -2.52 2.03", "Ga -1.46 -2.46 1.73", "O -0.64 2.65 -2.54", "In -2.47 2.50 -1.41", "In 3.44 -0.87 -1.39", "O 2.68 0.77 -2.62", "O -2.45 2.50 1.93", "O 3.47 -0.86 1.88", "O -1.42 0.82 3.86", "O 1.30 -0.82 3.93", "O 2.44 -2.46 -2.53", "O -3.36 0.84 -2.54", "In 0.44 4.11 -1.35", "O -1.48 4.08 -0.26", "In 3.39 2.43 -1.34", "O 4.32 0.78 -0.26", "O 1.46 -4.14 -0.40", "Ga 0.39 0.79 4.32", "O -4.32 -0.85 -0.40", "O 0.39 4.03 1.91"]}, "warnings_in_any_run_including_those_set_aside": {"cutoff_below_recommended": "The cutoff of 420 eV is below the recommended 500 eV.", "changed_orbitals": "An atom's p, d or f electrons moved to other orbitals or atoms between two SCF runs.", "changed_spin": "The magnetic moment of an atom or the cell changed by 0.3 Bohr magnetons between two SCF runs.", "neb_end_point": "The first end point is at least 0.393 eV higher than another geometry on the same side of the energy maximum, so the barrier from this end point is underestimated.", "neb_electronic_states": "The barrier may be based on energies from two different electronic states."}, "run_times": ["a first look at one charge, with several r²SCAN relaxations side by side, in our DFT code (85 atoms): 872 s on 16 vCPUs (AMD EPYC).", "a stretch of the search, which is many r²SCAN relaxations and elastic bands, in our DFT code, 4 runs (85 atoms): 251 to 6,220 s each on 16 vCPUs (AMD EPYC).", "r²SCAN single point, in our DFT code, 2 runs (85 atoms): 24 to 35 s each on 16 vCPUs (AMD EPYC).", "a stretch of the search, which is many r²SCAN relaxations and elastic bands, in our DFT code, 2 runs (253 atoms): 2,874 to 6,710 s each on 32 vCPUs (AMD EPYC).", "r²SCAN single point, at the higher cutoff and on the finer mesh, in our DFT code, 2 runs (253 atoms): 637 to 789 s each on 16 vCPUs (AMD EPYC).", "relaxations in r²SCAN and then in HSE06, in our DFT code (85 atoms): 174 s on 16 vCPUs (AMD EPYC).", "elastic bands in r²SCAN and then in HSE06, with their ends' relaxations, in our DFT code (85 atoms): 858 s on 16 vCPUs (AMD EPYC).", "HSE06 single point, in our DFT code (85 atoms): 111 s on 16 vCPUs (AMD EPYC)."]}